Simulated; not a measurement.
{"formula": "K4Pa3Si4O17", "space_group": "C2/m", "property": "effective masses", "method": {"name": "r²SCAN without spin–orbit coupling or phonons, as the bare bands' conductivity masses, averaged over each edge's carriers at 300 K", "program": "The DFT code and BoltzTraP2 26.3.1", "known_error": "Our tests don't cover masses that fail their checks, or that are from a gap under 0.1 eV."}, "notes": ["Carrier masses, by BoltzTraP2 on the DFT code's bands in r²SCAN without spin–orbit coupling, whose gap is 0.07 eV. They are averaged over the carriers in all of a band edge's valleys at 300 K, with one relaxation time. Below, k is in the reciprocal axes of the conventional cell. The figures in these notes are only a guide, and aren't given as values.", "Values are capped at 50 mₑ. A heavier mass is only rough, and the interpolation's noise can make it far too light.", "In reality an actinide's 5f bands are much changed by spin–orbit coupling and by correlation, which are left out, so the figures for any edge that is made of them are only a rough guide.", "The remaining notes are on the crystal's structure and ground state.", "Few compounds of Pa have been made, so a missing competing phase is likelier than usual.", "A partly filled 5f shell has several states in r²SCAN, and a calculation can end in one that is up to 0.1 eV per atom above the lowest, with another gap and another ranking of the magnetic orders.", "r²SCAN puts the filled 5f levels of protactinium too high and the empty ones too low, so the real gap may be much wider than r²SCAN's, as it was by 1.5 to 2 eV in our tests of three dioxides.", "r²SCAN can choose the wrong magnetic order, or give one to a crystal that really has none."], "caution": "Some of these results are doubtful; see the notes after them.", "structure": {"cell": {"a": 11.564, "b": 7.556, "c": 11.724, "beta": 107.69}, "sites": [["K", "4i", 0.2855, 0, 0.4717], ["K", "4i", 0.3371, 0, 0.0523], ["Pa", "2a", 0, 0, 0], ["Pa", "4i", 0.059, 0, 0.6881], ["Si", "8j", 0.1547, 0.2962, 0.2358], ["O", "2c", 0, 0, 0.5], ["O", "4i", 0.109, 0, 0.8765], ["O", "4i", 0.3976, 0, 0.7902], ["O", "8j", 0.0837, 0.2013, 0.3191], ["O", "8j", 0.1298, 0.2053, 0.1054], ["O", "8j", 0.2021, 0.2003, 0.6882]], "relaxed_in": "r²SCAN", "starting_structure": "a guess, made by putting other elements into another crystal's structure, and relaxing or resizing it with learned potentials"}, "values": {"electron_mass_mₑ": null, "hole_mass_mₑ": null}, "ground_state": {"method": "r²SCAN", "program": "dft", "energy_above_hull_meV_per_atom": 6, "magnetic_order": "ferromagnetic", "kind_of_order_is_decided_in_this_method": false}, "notes_on_the_results": {"notes": ["Electrons, whose edge lies at the zone-boundary point k = (1, 0, 0): 5.53 mₑ along c, 540 normal to the bc plane and 670 along b, with a harmonic mean of 16.3. Their density-of-states mass, that of one band with both spins which would hold as many carriers as all their valleys do, is 9.31 mₑ. At the edge's own wavevector, the next band of its spin lies 0.12 eV higher. Among the states within 0.1 eV of the edge, that vertical distance falls to about 0.02 eV. The other spin's edge lies about 0.50 eV higher.", "Holes, whose edge lies at the zone-boundary point k = (0.5, 0.5, 0): 33.3 mₑ along c, 550 along b and 5800 normal to the bc plane, with a harmonic mean of 94. Their band comes within 0.02 eV of that edge at the zone-boundary point k = (1, 0, 0), where the gap counts as direct. Their density-of-states mass, that of one band with both spins which would hold as many carriers as all their valleys do, is 13.6 mₑ. At the edge's own wavevector, the next band of its spin lies 3.73 eV lower. Among the states within 0.1 eV of the edge, that vertical distance falls to about 3.71 eV. The other spin's edge lies about 3.63 eV lower.", "With a gap under 0.1 eV the masses are unsure, since a slight error in the levels could close it, or change a light mass greatly.", "The remaining notes are on the crystal's structure and ground state.", "The ground state's moments on protactinium are the spins alone, without the orbital moments that spin–orbit coupling brings. The real moments on protactinium, and their order, may be quite different, or they may vanish.", "The magnetic order is undecided, since the lowest states are too close to rank with confidence."]}, "run_times": {"this_property": ["r²SCAN single point with band energies, 5 runs (28 atoms, 240 k-points, spin-polarised): from 43 s (bands at 1 k-point) to 4.5 min (bands at 320 k-points) on 16 vCPUs, summing to 11 min.", "BoltzTraP2, band interpolation and Boltzmann transport (28 atoms, 4 bands, 211 irreducible k-points): 2 s on 4 vCPUs (AMD EPYC).", "Together these used 3.0 vCPU-hours."]}}